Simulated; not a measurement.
{"material": "amorphous SiO₂/largely crystalline HfO₂ with an oxide layer of 50% Dy and 50% W", "family": "dipole layers between amorphous silica and largely crystalline hafnia", "design": {"dopant": "Dy", "codopant": "W", "share": 50}, "added_cations_1e14_per_cm2": {"Dy": 3.63, "W": 3.63}, "method": "Learned potentials made this structure. NEP89 quenched the two films, and PET-MAD relaxed them, and then, with every mass set to 25 u, melted the middle of the stack at 5000 K, held it at 3200 K for 4.5 ps, cooled it to 1400 K in 9 ps and then to 100 K, and relaxed it. r²SCAN in our DFT code at 500 eV (PAW, Γ point, dipole correction) then relaxed it for up to 12 steps, towards 0.12 eV/Å. Atoms tagged 0 stayed where the potentials put them, and those tagged 2 moved as one body. The undoped stacks' and crystalline oxides' values were calculated beforehand in our DFT code, with the same PAW files. A threshold shift is the vacuum step of a blank, which is the same stack with a layer of HfO₂, less this stack's. The learned potential is poor for open 4f shells, so it melted Y in place of Dy, and only the DFT relaxation tells the two apart. There Dy is trivalent, with its 4f electrons held in the core, so their levels are left out of the gap.", "check_against_measurements": "This method missed its check: for six elements, differences between mean shifts were 0.32 V off, where 0.25 was allowed and predicting no change gives 0.44. That supports a large change's direction, and not its size. The other quantities are unchecked. Measured with Dy alone, in other stacks: about −0.25 V from a 1 nm cap, of which an unknown share reached the interface (Van Elshocht et al., Journal of Vacuum Science and Technology B 27, 209, 2009). No measured shift was compared for W.", "limits": "There is no silicon channel, gate metal or fixed charge, and the layer was put at the interface by hand. The potentials have no explicit long-range electrostatics. PET-MAD's energies favour large dipoles more than r²SCAN's do, so it probably exaggerates differences between layers. The slab's free faces can set its gap. The melt's height is fixed by an assumed volume for each oxide, which the added thickness mostly repeats.", "note": "This is one small glass. Its step scatters from glass to glass by 0.6 to 1.2 V, depending on the layer, so only the mean of many is a prediction. A state's shares are as our DFT code divides it among the atoms, and another division would give other shares.", "caution": "Some of these results are doubtful; see the notes after them.", "zero_of_the_shifts": "The blank only adds HfO₂ to HfO₂, which should shift nothing, yet its vacuum step lies 0.26 ± 0.05 V from that of the stack with no layer, for an unknown cause. So the zero of these shifts is unsure by about that much, and those from the blank were mostly more negative than the measured ones.", "threshold_shift_of_all_cells_V": {"mean": -0.297, "standard_error": 0.073, "cells": 128, "mean_from_the_stack_with_no_layer": -0.032}, "r2SCAN": {"vacuum_step_hafnia_less_silica_eV": -1.125, "slab_gap_eV": 2.794, "highest_filled_state_shares": {"O": 0.93, "Si": 0.0, "Hf": 0.06, "W": 0.0, "Dy": 0.0}, "lowest_empty_state_shares": {"O": 0.39, "Si": 0.01, "Hf": 0.03, "W": 0.55, "Dy": 0.02}, "threshold_shift_V": -0.434, "largest_force_left_eV_per_angstrom": 0.193, "dopants": {"Dy": {"effective_coordination_number": 4.74, "oxygen_bond_angstrom": 2.209, "share_of_its_oxygens_on_Si": 0.32, "share_of_its_oxygens_on_Hf": 0.5}, "W": {"effective_coordination_number": 4.17, "oxygen_bond_angstrom": 1.816, "share_of_its_oxygens_on_Si": 0.05, "share_of_its_oxygens_on_Hf": 0.63}}, "Si_O_Si_bridges": 45, "oxygens_on_one_Si": 6, "O_O_bonds": 0}, "structure_from_the_learned_potentials": {"cell_angstrom": [10.5, 10.5, 30.0], "elements": "O O Si O O O O Si Si O O Si O O O Si O O Si Si Si O O Si O O O Si O O Si Si O O O O O Si Si O O O Si Si O O Si O O Si O O O O O O O O O Si O Si Si O O O O Si Si O O Si O Hf O Hf O Hf Hf O O Hf Hf O O O O Hf O O O O O O O Hf O Hf O Hf O Hf O O Hf O O Hf O O O Hf O Hf O O O O O Hf O O O Hf O O O O Hf Hf O Hf Hf Hf O O O Hf O O O O O Hf O W O W O O Dy Dy O O Dy O O O O O O W O O W O O Dy O O", "tags": "01110100010100111001001000001100110001001010111011101010000110101111011111221112112122221122211211111212211122222222111112111212122112122221122211111111111111111111111111", "positions_angstrom": [[2.293, 9.936, 7.151], [6.953, 0.472, 10.53], [5.294, 7.871, 11.816], [2.745, 5.753, 10.421], [10.026, 10.475, 7.356], [9.216, 6.847, 11.884], [7.614, 9.796, 6.047], [3.198, 8.731, 6.556], [0.568, 2.601, 8.624], [3.15, 2.339, 12.904], [9.346, 1.275, 5.259], [3.546, 9.85, 11.09], [1.461, 1.271, 8.632], [9.196, 4.045, 5.39], [5.731, 2.304, 12.022], [6.766, 6.85, 9.498], [6.728, 7.517, 12.501], [6.15, 9.936, 8.203], [1.002, 10.329, 8.05], [7.063, 1.463, 11.829], [3.392, 6.002, 7.432], [3.493, 7.612, 7.709], [7.61, 5.144, 13.268], [0.441, 7.893, 5.756], [5.853, 1.203, 6.241], [0.282, 7.858, 7.398], [1.754, 5.787, 7.499], [6.083, 5.442, 6.698], [7.959, 7.906, 9.339], [4.286, 0.224, 9.907], [0.398, 6.431, 8.208], [9.341, 2.633, 6.18], [7.234, 5.712, 10.617], [3.843, 3.366, 10.627], [2.081, 8.043, 5.484], [0.166, 2.857, 7.082], [4.703, 9.292, 6.074], [2.991, 4.335, 9.693], [6.062, 10.117, 6.586], [10.09, 9.16, 5.175], [4.604, 4.42, 13.048], [6.029, 2.026, 8.702], [2.736, 6.98, 11.449], [9.2, 10.286, 5.951], [0.655, 9.509, 9.396], [1.543, 3.749, 9.266], [1.855, 1.368, 12.797], [9.614, 5.577, 7.612], [0.613, 2.047, 11.947], [4.326, 3.146, 12.165], [9.819, 2.554, 9.667], [6.267, 6.156, 8.141], [4.049, 6.979, 12.408], [4.55, 5.86, 6.231], [2.393, 0.137, 11.866], [10.116, 6.56, 5.244], [7.469, 5.895, 5.925], [5.995, 3.833, 6.702], [8.076, 2.392, 7.159], [5.792, 0.535, 9.348], [4.844, 9.412, 12.0], [9.087, 5.544, 6.036], [9.896, 2.832, 11.268], [3.85, 4.76, 8.402], [2.818, 8.422, 10.697], [10.193, 4.443, 11.504], [5.471, 7.554, 10.226], [0.028, 5.999, 11.376], [6.465, 2.39, 7.184], [8.442, 2.324, 11.838], [0.18, 6.594, 9.814], [7.678, 6.197, 12.109], [8.848, 8.639, 17.857], [8.171, 1.126, 20.848], [4.747, 0.556, 22.816], [8.239, 1.818, 24.395], [4.638, 7.666, 19.565], [1.064, 5.822, 20.659], [8.536, 0.832, 17.188], [6.485, 2.969, 24.824], [4.92, 2.508, 19.257], [7.676, 7.452, 16.606], [9.985, 4.404, 23.292], [10.033, 1.873, 20.682], [4.746, 5.806, 22.81], [9.992, 0.528, 24.769], [1.236, 0.562, 22.811], [4.741, 7.066, 24.392], [8.251, 2.789, 16.902], [9.723, 6.905, 20.102], [9.995, 8.219, 24.822], [8.242, 8.534, 23.008], [4.744, 8.533, 23.003], [7.949, 0.364, 19.02], [9.984, 4.678, 21.243], [4.74, 1.818, 24.395], [6.422, 4.674, 21.194], [5.02, 6.016, 20.731], [3.648, 8.593, 17.334], [4.764, 6.813, 17.468], [3.544, 0.777, 16.659], [1.237, 1.819, 24.393], [6.498, 0.496, 16.52], [1.236, 3.286, 23.002], [1.238, 7.069, 24.388], [3.021, 9.944, 21.167], [6.899, 6.294, 18.125], [1.15, 0.793, 20.713], [6.496, 0.528, 24.766], [4.739, 3.28, 23.0], [2.988, 5.776, 24.754], [9.992, 9.656, 23.295], [8.235, 5.812, 22.811], [2.988, 4.399, 23.29], [8.236, 3.285, 23.004], [1.23, 5.809, 22.808], [3.018, 4.931, 21.081], [1.359, 4.778, 18.978], [6.537, 10.068, 21.218], [10.398, 8.588, 19.258], [5.86, 6.745, 15.719], [2.989, 8.216, 24.82], [6.572, 2.108, 21.135], [4.888, 1.111, 20.661], [1.362, 10.066, 19.039], [6.49, 5.776, 24.768], [1.701, 7.597, 19.844], [6.489, 8.218, 24.825], [3.159, 9.069, 19.322], [6.495, 9.652, 23.297], [8.247, 0.561, 22.813], [3.343, 3.576, 19.264], [8.198, 5.612, 20.679], [6.488, 4.403, 23.294], [5.954, 4.148, 16.695], [9.987, 2.97, 24.822], [2.989, 0.527, 24.762], [8.241, 7.066, 24.396], [2.988, 2.968, 24.82], [6.828, 7.117, 20.778], [10.026, 9.671, 20.945], [1.241, 8.536, 22.998], [9.986, 5.778, 24.764], [2.992, 9.652, 23.295], [4.47, 5.276, 18.902], [4.881, 10.093, 16.549], [9.117, 0.422, 15.104], [8.418, 9.902, 13.882], [1.272, 6.697, 12.166], [3.15, 5.921, 16.514], [5.916, 4.977, 14.555], [9.513, 8.815, 10.384], [8.11, 8.38, 14.765], [2.731, 2.021, 20.513], [6.691, 8.871, 19.471], [1.378, 1.045, 14.263], [0.75, 4.182, 15.904], [8.136, 4.26, 19.126], [6.123, 8.591, 17.334], [8.402, 5.501, 16.228], [7.1, 0.414, 13.119], [1.571, 5.199, 17.093], [0.58, 6.655, 17.318], [4.82, 9.557, 14.934], [7.574, 4.393, 17.402], [4.828, 10.279, 19.113], [9.516, 9.647, 12.53], [1.578, 1.857, 16.234], [10.429, 1.085, 17.325], [2.653, 3.41, 17.424]]}, "structure_after_r2SCAN": {"cell_angstrom": [10.5, 10.5, 30.0], "elements": "O O Si O O O O Si Si O O Si O O O Si O O Si Si Si O O Si O O O Si O O Si Si O O O O O Si Si O O O Si Si O O Si O O Si O O O O O O O O O Si O Si Si O O O O Si Si O O Si O Hf O Hf O Hf Hf O O Hf Hf O O O O Hf O O O O O O O Hf O Hf O Hf O Hf O O Hf O O Hf O O O Hf O Hf O O O O O Hf O O O Hf O O O O Hf Hf O Hf Hf Hf O O O Hf O O O O O Hf O W O W O O Dy Dy O O Dy O O O O O O W O O W O O Dy O O", "tags": "01110100010100111001001000001100110001001010111011101010000110101111011111221112112122221122211211111212211122222222111112111212122112122221122211111111111111111111111111", "positions_angstrom": [[2.293, 9.936, 7.151], [6.996, 0.464, 10.529], [5.312, 7.867, 11.839], [2.739, 5.78, 10.402], [10.026, 10.475, 7.356], [9.219, 6.863, 11.872], [7.614, 9.796, 6.047], [3.198, 8.731, 6.556], [0.568, 2.601, 8.624], [3.197, 2.446, 12.905], [9.346, 1.275, 5.259], [3.578, 9.86, 11.067], [1.461, 1.271, 8.632], [9.196, 4.045, 5.39], [5.744, 2.275, 11.965], [6.776, 6.844, 9.506], [6.741, 7.497, 12.523], [6.15, 9.936, 8.203], [1.002, 10.329, 8.05], [7.096, 1.46, 11.833], [3.392, 6.002, 7.432], [3.493, 7.612, 7.709], [7.689, 5.117, 13.269], [0.441, 7.893, 5.756], [5.853, 1.203, 6.241], [0.282, 7.858, 7.398], [1.754, 5.787, 7.499], [6.083, 5.442, 6.698], [7.968, 7.892, 9.309], [4.327, 0.216, 9.886], [0.398, 6.431, 8.208], [9.341, 2.633, 6.18], [7.244, 5.709, 10.623], [3.874, 3.416, 10.629], [2.081, 8.043, 5.484], [0.166, 2.857, 7.082], [4.703, 9.292, 6.074], [2.991, 4.351, 9.698], [6.062, 10.117, 6.586], [10.09, 9.16, 5.175], [4.779, 4.458, 13.024], [6.029, 2.026, 8.702], [2.738, 7.0, 11.444], [9.2, 10.286, 5.951], [0.666, 9.498, 9.385], [1.552, 3.747, 9.261], [1.959, 1.406, 12.788], [9.614, 5.577, 7.612], [0.631, 2.082, 12.07], [4.401, 3.204, 12.153], [9.86, 2.53, 9.708], [6.267, 6.156, 8.141], [4.044, 6.989, 12.405], [4.55, 5.86, 6.231], [2.454, 0.246, 11.762], [10.116, 6.56, 5.244], [7.469, 5.895, 5.925], [5.995, 3.833, 6.702], [8.076, 2.392, 7.159], [5.829, 0.536, 9.354], [4.849, 9.411, 12.006], [9.087, 5.544, 6.036], [9.934, 2.836, 11.311], [3.85, 4.76, 8.402], [2.816, 8.446, 10.701], [10.218, 4.452, 11.504], [5.493, 7.558, 10.243], [0.033, 6.012, 11.378], [6.465, 2.39, 7.184], [8.468, 2.337, 11.844], [0.179, 6.59, 9.809], [7.687, 6.189, 12.122], [9.62, 8.338, 17.916], [9.171, 1.026, 20.71], [5.714, 0.572, 22.734], [9.206, 1.834, 24.313], [5.504, 7.608, 19.516], [2.017, 5.836, 20.534], [9.233, 0.807, 16.997], [7.452, 2.985, 24.742], [5.846, 2.463, 19.171], [8.505, 7.365, 16.478], [10.952, 4.42, 23.211], [11.003, 1.859, 20.493], [5.714, 5.822, 22.729], [10.959, 0.544, 24.687], [2.203, 0.578, 22.73], [5.708, 7.082, 24.31], [9.322, 2.771, 16.959], [10.694, 6.953, 20.094], [10.962, 8.235, 24.74], [9.21, 8.55, 22.927], [5.711, 8.549, 22.922], [8.811, 0.278, 18.866], [10.976, 4.681, 21.142], [5.707, 1.834, 24.313], [7.399, 4.652, 21.12], [5.973, 5.952, 20.643], [4.475, 8.457, 17.239], [5.62, 6.686, 17.417], [4.344, 0.546, 16.417], [2.204, 1.835, 24.312], [7.322, 0.256, 16.144], [2.203, 3.302, 22.92], [2.206, 7.085, 24.307], [3.945, 9.883, 21.093], [7.658, 6.167, 17.968], [2.13, 0.811, 20.655], [7.463, 0.544, 24.685], [5.706, 3.296, 22.918], [3.956, 5.792, 24.672], [10.959, 9.672, 23.214], [9.202, 5.828, 22.73], [3.955, 4.415, 23.208], [9.204, 3.301, 22.922], [2.198, 5.825, 22.727], [3.959, 4.923, 21.01], [2.363, 4.817, 18.836], [7.49, 10.029, 21.119], [11.247, 8.665, 19.193], [6.661, 6.601, 15.664], [3.956, 8.232, 24.738], [7.605, 2.06, 20.963], [5.899, 1.073, 20.575], [2.301, 10.142, 18.964], [7.457, 5.793, 24.686], [2.548, 7.629, 19.638], [7.456, 8.234, 24.744], [4.062, 9.052, 19.25], [7.462, 9.668, 23.216], [9.214, 0.577, 22.732], [4.244, 3.488, 19.243], [9.177, 5.617, 20.612], [7.455, 4.419, 23.213], [6.938, 3.944, 16.584], [10.954, 2.986, 24.74], [3.956, 0.543, 24.681], [9.208, 7.082, 24.314], [3.955, 2.984, 24.738], [7.77, 7.069, 20.624], [10.92, 9.724, 20.882], [2.209, 8.552, 22.916], [10.953, 5.794, 24.682], [3.96, 9.668, 23.213], [5.354, 5.186, 18.835], [5.667, 9.846, 16.337], [9.534, 0.828, 14.775], [8.619, 10.139, 13.903], [1.279, 6.71, 12.161], [4.232, 5.461, 16.301], [6.072, 4.82, 14.664], [9.502, 8.816, 10.377], [8.701, 8.593, 14.832], [3.731, 2.01, 20.58], [7.565, 8.814, 19.347], [1.704, 0.888, 14.256], [1.712, 3.762, 15.774], [9.112, 4.345, 19.022], [6.929, 8.489, 17.244], [9.387, 5.505, 16.193], [7.15, 0.481, 13.167], [2.555, 4.855, 16.887], [1.622, 6.316, 16.852], [5.548, 9.203, 14.772], [8.513, 4.386, 17.305], [5.724, 10.239, 19.012], [9.505, 9.816, 12.416], [2.268, 1.479, 16.218], [11.082, 0.421, 17.053], [3.39, 3.024, 17.517]]}, "notes_on_the_results": {"known_limit": "Where our DFT code holds a lanthanide's 4f shell in the core, it uses pslibrary's PAW files with an added f projector. That projector was set by agreement with VASP, so a repeat in VASP isn't wholly independent. "}, "run_times": ["melt and quench of 2 cells with the learned potential PET-MAD, 64 runs (170 atoms): 2,054 to 5,430 s each on 4 vCPUs (AMD EPYC, Intel Xeon).", "r²SCAN relaxation in our DFT code, 128 runs (170 atoms): 115 to 960 s each on 16 vCPUs (AMD EPYC, Intel Xeon).", "HSE06 single point in our DFT code, 4 runs (170 atoms): 704 to 1,156 s each on 16 vCPUs (AMD EPYC, Intel Xeon)."]}